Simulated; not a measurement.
{"formula": "Na3Ag3NiF8", "space_group": "R-3m", "property": "band gap", "method": {"name": "HSE06, without phonons or spin–orbit coupling", "program": "dft", "known_error": "In our tests on 44 magnetic insulators of 3d metals, HSE06 missed the measured gap, mostly an edge of absorption, by 0.7 eV on average, and was usually too wide."}, "notes": ["The least direct gap is taken within one spin.", "Excitations within a partly filled d shell can absorb light far below this gap.", "The remaining notes are on the crystal's structure and ground state.", "r²SCAN+U can choose the wrong magnetic order, or give one to a crystal that really has none."], "caution": "The crystal's structure or ground state is in some doubt; see the notes after the results.", "structure": {"cell": {"a": 6.471, "c": 17.301}, "sites": [["Na", "9d", 0.5, 0, 0.5], ["Ag", "9e", 0.5, 0, 0], ["Ni", "3b", 0, 0, 0.5], ["F", "6c", 0, 0, 0.2387], ["F", "18h", 0.1476, 0.8524, 0.5665]], "relaxed_in": "r²SCAN+U (U = 2.4 eV on Ni)", "starting_structure": "a calculated one from the Alexandria database"}, "values": {"band_gap_eV": 3.7, "gap_type": "between opposite spins", "valence_top_at": "Γ", "conduction_bottom_at": "Γ", "least_direct_gap_eV": 3.72, "least_direct_gap_at": "Γ", "sizes_of_the_largest_moments_within_atomic_spheres_μB": {"Ni": 1.75}}, "ground_state": {"method": "r²SCAN+U", "program": "dft", "energy_above_hull_meV_per_atom": 19, "band_gap_eV": 2.29, "magnetic_order": "ferromagnetic", "kind_of_order_is_decided_in_this_method": false}, "notes_on_the_results": {"notes": ["The valence top is in the minority spin, and the conduction bottom in the other.", "The remaining notes are on the crystal's structure and ground state.", "The crystal's relaxation began in space group C2/m with 15 atoms in the primitive cell, and ended within 0.03 Å of the higher symmetry of space group R-3m.", "The magnetic order is undecided, since the lowest states are too close to rank with confidence."]}, "run_times": {"this_property": ["HSE06 single point with band energies (15 atoms, 36 k-points, bands at 3 k-points, spin-polarised): 51 s on 16 vCPUs (Intel Xeon)."]}}